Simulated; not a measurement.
{"formula": "Sr1.5Ca1.5SiO", "space_group": "Pnma", "property": "random alloy", "of": {"alloy": "(Sr1-xCax)3SiO", "x": 0.5}, "method": {"name": "r²SCAN+rVV10 on a special quasirandom cell of 120 atoms, at 0 K and without the entropy of mixing; the gap is HSE06's without spin–orbit coupling, self-consistent on one k-point, plus what a dense mesh adds in the end members, and with degenerate band edges averaged", "program": "The DFT code, and icet 4.0 for the arrangement", "known_error": "In our tests on 27 semiconductors to which it gave under 1 eV, HSE06 missed the measured gap by 0.2 eV on average; in 15 alloys, mostly of tetrahedral semiconductors, its bowing was 0.2 eV off on average."}, "notes": ["The distances are means over each shared site's 2 nearest atoms.", "Sr is spread evenly over 2 kinds of site, though real atoms may prefer one."], "values": {"band_gap_eV": 0.61, "band_gap_with_spin_orbit_eV": 0.61, "gap_type": "direct", "valence_top_at": "Γ", "conduction_bottom_at": "Γ", "bowing_at_this_x_eV": 0.1, "end_members_gaps_in_this_structure_eV": {"Sr3SiO": 0.7, "Ca3SiO": 0.57}, "mixing_energy_meV_per_atom": 23.3, "interaction_parameter_eV_per_shared_site": 0.155, "formation_energy_eV_per_atom": -1.578, "density_g_per_cm3": 3.41, "volume_Å3_per_atom": 22.95, "volume_above_vegards_law_percent": 0.4, "mean_nearest_neighbour_distances_Å": {"Sr–O": 2.5, "Ca–O": 2.39}}, "structure": {"cell": {"a": 6.86, "b": 9.721, "c": 6.883}, "sites": [[{"Sr": 0.5, "Ca": 0.5}, "4c", 0.0025, 0.25, 0.0447], [{"Sr": 0.5, "Ca": 0.5}, "8d", 0.2339, 0.0228, 0.7339], ["Si", "4c", 0.4923, 0.25, -0.0018], ["O", "4a", 0, 0, 0]], "relaxed_in": "r²SCAN+rVV10", "starting_structure": "one between the relaxed Sr3SiO and Ca3SiO, both begun in the structure of Sr3SiO, which is a measured one from the Crystallography Open Database"}, "ground_state": {"method": "r²SCAN+rVV10", "program": "dft", "energy_above_hull_meV_per_atom": 46}, "notes_on_the_results": {"notes": ["Among measured and predicted phases the hull is of CaO (Fm-3m), Sr2Si (Pnma) and SrCaSi (Pnma), and lies 23 meV per atom below the end members in this structure, from which the mixing energy is taken.", "The structure is the supercell's average, in Sr3SiO's symmetry, and the atoms lie up to 0.29 Å from its sites. A learned potential took the relaxation's first steps, and DFT finished it.", "The formation energy is relative to fcc Ca, fcc Sr (ferromagnetic in r²SCAN+rVV10, unlike the real metal; the moments lower that metal by about 8 meV per Sr atom), diamond Si and O₂ molecules."]}, "run_times": {"this_property": ["r²SCAN+rVV10 single point (20 atoms, 24 k-points, spin-polarised): 26 s on 4 vCPUs (AMD EPYC).", "r²SCAN+rVV10 single point (20 atoms, 72 k-points): 9 s on 16 vCPUs (AMD EPYC).", "r²SCAN+rVV10 relaxation (20 atoms, 36 k-points, 5 steps): 12 s on 16 vCPUs (AMD EPYC).", "r²SCAN+rVV10 single point with band energies, 2 runs (20 atoms, 54 k-points): 6 s (bands at 5 k-points) and 16 s (bands at 74 k-points) on 16 vCPUs (AMD EPYC).", "The learned potential PET-MAD, first guess at the structure, which DFT may not use (20 atoms): 12 s on 4 vCPUs (AMD EPYC).", "r²SCAN+rVV10 single point, 4 runs (20 atoms): from 17 s (36 k-points, light settings) to 45 s (24 k-points, spin-polarised) on 4 vCPUs (Intel Xeon), summing to 2.1 min.", "r²SCAN+rVV10 single point (20 atoms, 36 k-points, spin-polarised, light settings): 13 s on 16 vCPUs (Intel Xeon).", "r²SCAN+rVV10 relaxation, 4 runs: from 15 s (20 atoms, 96 k-points, 2 steps) to 4.6 min (120 atoms, 2×2×2 k-mesh, 6 steps) on 16 vCPUs (Intel Xeon), summing to 5.5 min.", "r²SCAN+rVV10 single point with band energies, 4 runs: from 11 s (20 atoms, 72 k-points, bands at 90 k-points) to 50 s (120 atoms, 1 k-point, bands at 1 k-point) on 16 vCPUs, summing to 87 s.", "r²SCAN+rVV10 single point with band energies, 2 runs (20 atoms, 6 k-points, bands at 1 k-point): 12 to 13 s each on 4 vCPUs (Intel Xeon).", "The learned potential PET-MAD, relaxations of the shaken end members, with the choice of their supercell (120 atoms): 54 s on 4 vCPUs (AMD EPYC).", "HSE06 single point with band energies (20 atoms, 32 k-points, bands at 1 k-point): 41 s on 32 vCPUs (Intel Xeon).", "HSE06 single point with band energies, 3 runs (20 atoms, bands at 1 k-point): from 22 s to 42 s (both of those: 6 k-points) on 16 vCPUs (Intel Xeon), summing to 94 s.", "icet and the learned potential PET-MAD, search for a special quasirandom structure, and its relaxation to start DFT from (120 atoms): 90 s on 4 vCPUs (AMD EPYC).", "r²SCAN+rVV10+SOC single point with band energies, 2 runs (20 atoms, 6 k-points, bands at 1 k-point): 12 to 14 s each on 16 vCPUs (Intel Xeon).", "HSE06 single point with unfolded bands (120 atoms, 1 k-point, bands at 1 k-point): 18 min on 32 vCPUs (Intel Xeon).", "Together these used 13 vCPU-hours.", "Its runs, timed or not, include those on its pure end members."]}}